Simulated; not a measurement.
{"formula": "La2PdPtSi4", "space_group": "Amm2", "property": "relaxed structure and formation energy", "method": {"name": "r²SCAN", "program": "dft", "known_error": "On alloys and other crystals with few anions or none in our tests, it missed measured formation enthalpies by 0.05 eV per atom and volumes by 1.5% on average. Its competing phases and elements may have used any of our builds. Put on one zero, their energies agreed within 0.13 meV per atom in nine of ten, but about one magnetic run in fifty ended in another state."}, "notes": ["A learned potential took the relaxation's first steps, and DFT finished it. No distortion of lower symmetry was looked for, except any that an order of spins or orbitals brings, so the crystal may be unstable against one.", "The values with spin–orbit coupling rest on a further run, with no atom moved. All the others leave it out.", "The hull is built from a list of measured and predicted phases of these elements, in the same method. Most of those were relaxed by a learned potential and then loosely by DFT, which in a few left the potential's cell as it was.", "In our tests the cohesive energies of 22 transition metals missed by 0.4 eV per atom on average, and a compound carries its elements' errors in proportion.", "The states at the Fermi level are averaged over about 0.1 eV.", "A label such as La1 counts that element's sites, in the structure's order.", "The formation energy is relative to double hcp La, fcc Pd (ferromagnetic in r²SCAN, unlike the real metal; the moments lower that metal by about 10 meV per Pd atom), fcc Pt and diamond Si.", "Our list of phases has no other structure of this formula, so none was compared."], "values": {"formation_energy_eV_per_atom": -0.997, "energy_above_hull_meV_per_atom": 11, "cohesive_energy_eV_per_atom": 5.54, "band_gap_eV": 0.0, "states_at_fermi_level_per_eV_per_atom": 0.35, "unenhanced_sommerfeld_coefficient_mJ_per_K2_per_mol_of_atoms": 0.84, "density_g_per_cm3": 7.29, "volume_Å3_per_atom": 19.7, "magnetic_order": "none", "formation_energy_with_spin_orbit_eV_per_atom": -0.995, "band_gap_with_spin_orbit_eV": 0.0, "states_at_fermi_level_with_spin_orbit_per_eV_per_atom": 0.36, "dimensions_of_bonding": 3, "is_polar": true, "nearest_neighbours_Å": {"Pd–Si": 2.44, "Pt–Si": 2.44, "Si–Si": 2.46, "La–Si": 3.23}, "neighbours": {"La1": "10 Si at 3.23 to 3.30 Å and 4 Pt at 3.30 Å", "La2": "10 Si (2 at 3.23, 6 at 3.27 and 2 at 3.28 Å) and 4 Pd at 3.30 Å", "Pd": "5 Si (2 at 2.44, 1 at 2.46 and 2 at 2.47 Å) and 4 La at 3.30 Å", "Pt": "5 Si (3 at 2.44 and 2 at 2.47 Å) and 4 La at 3.30 Å", "Si1 and Si4": "2 Pt at 2.44 to 2.47 Å, 2 Pd at 2.44 to 2.47 Å, 4 Si at 3.05 Å and 4 La at 3.23 to 3.30 Å", "Si2": "2 Si at 2.46 Å, 1 Pd at 2.46 Å and 6 La (2 at 3.23 and 4 at 3.27 Å)", "Si3": "1 Pt at 2.44 Å, 2 Si at 2.46 Å and 6 La (4 at 3.26 and 2 at 3.27 Å)"}, "shortest_distances_of_other_pairs_Å": {"Pd–Pt": 3.86}, "lowest_mixture_of_other_formulas": [{"formula": "LaPtSi2", "space_group": "Cmcm", "share_of_atoms": 0.5, "formation_energy_eV_per_atom": -1.101, "structure_is_from": "the Materials Project"}, {"formula": "La2Pd3Si5", "space_group": "Ibam", "share_of_atoms": 0.312, "formation_energy_eV_per_atom": -0.872, "structure_is_by_analogy": true}, {"formula": "La2PdSi3", "space_group": "P6/mmm", "share_of_atoms": 0.188, "formation_energy_eV_per_atom": -0.984, "structure_is_by_analogy": true}], "energy_above_that_mixture_meV_per_atom": 11}, "structure": {"cell": {"a": 4.257, "b": 4.355, "c": 16.999}, "sites": [["La", "2a", 0, 0, 0], ["La", "2b", 0.5, 0, 0.2113], ["Pd", "2a", 0, 0, 0.7854], ["Pt", "2b", 0.5, 0, 0.4247], ["Si", "2a", 0, 0, 0.3545], ["Si", "2a", 0, 0, 0.6405], ["Si", "2b", 0.5, 0, 0.5682], ["Si", "2b", 0.5, 0, 0.856]], "relaxed_in": "r²SCAN", "before_relaxation": {"source": "a calculated one from the Open Quantum Materials Database", "space_group": "Amm2", "cell": {"a": 4.269, "b": 4.354, "c": 16.981}, "sites": [["La", "2a", 0, 0, 0], ["La", "2b", 0.5, 0, 0.2107], ["Pd", "2a", 0, 0, 0.7846], ["Pt", "2b", 0.5, 0, 0.425], ["Si", "2a", 0, 0, 0.354], ["Si", "2a", 0, 0, 0.64], ["Si", "2b", 0.5, 0, 0.5685], ["Si", "2b", 0.5, 0, 0.8559]]}}, "notes_on_the_results": {"notes": ["No lower state came from starting with parallel or opposed spins."]}, "run_times": {"relaxation_and_ground_state": ["The learned potential PET-MAD, first guess at the structure, which DFT may not use (8 atoms): 9 s on 4 vCPUs (Intel Xeon).", "r²SCAN single point, 9 runs (8 atoms): from 10 s (216 k-points, light settings) to 28 s (512 k-points) on 4 vCPUs (AMD EPYC), summing to 2.5 min.", "r²SCAN single point, 4 runs (16 atoms, spin-polarised, light settings): from 17 s (108 k-points) to 38 s (144 k-points) on 16 vCPUs (AMD EPYC), summing to 99 s.", "r²SCAN relaxation, 2 runs (8 atoms): 13 s (280 k-points, 5 steps) and 15 s (512 k-points, 4 steps) on 16 vCPUs (AMD EPYC).", "r²SCAN single point with band energies (8 atoms, 270 k-points, bands at 236 k-points): 11 s on 16 vCPUs (AMD EPYC).", "r²SCAN single point with density of states (8 atoms, 189 k-points, 1,512-point k-mesh for the density of states): 11 s on 16 vCPUs (AMD EPYC).", "r²SCAN+SOC single point with density of states (8 atoms, 189 k-points, 1,512-point k-mesh for the density of states): 29 s on 16 vCPUs (AMD EPYC).", "Together these used 58 vCPU-minutes."]}}